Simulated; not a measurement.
{"title": "H• breaking the Si–Si back bond of (*Si)₂SiF₂, on Si(111), with one F on each top Si atom (after 1 F₂)", "sort": "a radical's attack on a back bond", "process": "chemical etching, by neutral molecules or atoms in a vacuum, with no ions, light or solvent", "equation": "(*Si)₂SiF₂ + H(g) → (*Si)SiHF₂ + *Si•", "notation": "A star marks an atom that is bound to the rest of the solid, a dot a dangling bond, and (g) one molecule or atom in the gas.", "surface": "Si(111), with one F on each top Si atom. The surface had already been through (*Si)₃SiF + F₂(g) → (*Si)₂SiF₂ + *SiF. Each earlier step gave the lowest such product that a search found, whatever its barrier.", "molecules": ["H, hydrogen atom"], "series": [{"series": "A radical breaks one of a surface atom's bonds (the surface: Si(111), with one F on each top Si atom; the site: 1; the bond: to *Si (a back bond); the atom's end groups: F₂; the atom's bonds to the solid: 2; the atom that the radical attacks: the reacting one; the earlier steps: 1 × F₂)", "what_changes": "the etchant", "here": "H"}, {"series": "A radical breaks one of a surface atom's bonds (the etchant: H; the atom's end groups: F₂; the atom's bonds to the solid: 2; the atom that the radical attacks: the reacting one; the earlier steps: 1 × F₂; the kind of bond: one to the solid)", "what_changes": "the surface and its site, and where an atom has unlike bonds the one that breaks", "here": "Si(111), with one F on each top Si atom; site 1; (*Si)₂SiF₂; bond to *Si (a back bond)"}, {"series": "A radical breaks one of a surface atom's bonds (the etchant: H; the surface: Si(111), with one F on each top Si atom; the site: 1; the atom's end groups at first: F; the atom that the radical attacks: the reacting one; the kind of bond: one to the solid; the earlier steps' gas: F₂)", "what_changes": "the number of earlier steps on that atom", "here": "1, (*Si)₂SiF₂, bond to *Si (a back bond)"}, {"series": "A radical breaks one of a surface atom's bonds (the etchant: H; the surface: Si(111), with one X on each top Si atom; the site: 1; the bond: to *Si (a back bond); the atom's end groups: X₂; the atom's bonds to the solid: 2; the atom that the radical attacks: the reacting one; the earlier steps: 1 × X₂)", "what_changes": "the halogen X", "here": "F"}], "method": {"slab": "The slab was cut from the bulk crystal, with 3 bilayers and an H-capped back. The lowest bilayer and its H are held. For this record DFT relaxed all but the 27 held atoms of the slab's 74 (Si₅₄H₉F₁₁), in a periodic cell of 11.53 by 11.53 Å at 120° (1.15 nm²) that is 25 Å high.", "dft": "Plane-wave PAW DFT, with a cutoff of 570 eV (around which the plane waves fade out), a 2×2 mesh of k-points shifted from Γ by 0.5 and 0.5 of a step, Gaussian smearing of 0.01 eV and a dipole correction. Each gas is one molecule in a box, at the same cutoff. Structures were converged on r²SCAN+rVV10's own forces, to 0.03 eV/Å unless a doubt says otherwise, by our optimiser, in which a learned potential only chooses the next point. Each energy is then a single point with a search for lower electronic states, magnetic ones included. The values in HSE06-D3(BJ), rev-vdW-DF2 and RPBE are such single points on r²SCAN+rVV10's structures, and not those methods' own minima or saddles. RPBE has no dispersion term, so can put a state that dispersion binds, as it does a large adsorbed molecule, far too high.", "search": "Paths were searched with the potential PET-MAD (PET-MAD-S 1.6, learned from r²SCAN without spin), with D3(BJ) added. From 2 choices of reacting atoms it relaxed 80 poses with the bonds half made, tried to climb from 4 of them to saddles, and drove the bonds from 26 other starts, and found 0 paths. The lowest paths, if any, were then tried in DFT. A lower path, or another reaction altogether, may exist. Any barrier between the gas and the path's start wasn't searched for in DFT. Beside those counts, a second search from 24 new starts, with another learned potential, offered DFT no further path. Paths that begin after some other reaction were refused. The lowest product was also sought by a second search, from new starts. Products with no other broken bond were also sought from every side of the bond. The searches for paths gave DFT none of this step. In a further try DFT led the etchant to the bond along 5 open lines, which PET-MAD had helped to choose. On a line, one of the etchant's atoms was held near points 0.2 Å apart while the rest relaxed roughly, and was then let go. Saddles were sought freely from the humps of any line that ended as asked. Of 5 starts, 5 gave the step's new bonds with no other change, and none took the etchant to another atom or bond. The path that is given came from that try.", "clusters": "A value “on a cluster” is the slab's in HSE06-D3(BJ), plus the named method's less HSE06-D3(BJ)'s on H16F3Si7, which is cut from each structure around the reacting atoms, with H on its 15 cut bonds. A gas is its own cluster. Those runs are the DFT code's, all-electron and scalar-relativistic, with the functionals in x2c-TZVPPall with added diffuse functions, and with no counterpoise correction. CCSD(T) is on restricted Hartree–Fock orbitals, with a frozen core and frozen natural orbitals, in x2c-TZVPPall, and MP2 adds the step to x2c-QZVPPall with diffuse functions, without extrapolating. Whatever the cluster leaves out, such as most of a molecule's binding by dispersion, stays the hybrid's. As a test of the cut, the change from r²SCAN+rVV10 to HSE06-D3(BJ) in the reaction energy differs by 0.01 eV between cluster and slab, or 1% of that value.", "zero_point_terms": "They are harmonic, from the vibrations of 10 atoms at and around the reacting bonds, with all the others held.", "warnings": "The optimiser's points go through the program's interface for dynamics, which can warn of a trajectory's energy whenever the search jumps to an unrelated structure. A real change of electronic state at a given structure shows against its single point, and is then listed as a doubt."}, "known_errors": ["For five abstractions of H from silanes and germane by H or Br atoms in the gas, whose measured activation energies are 0.03 to 0.22 eV, r²SCAN+rVV10 and HSE06-D3(BJ) gave no barrier, and CCSD(T) on r²SCAN+rVV10's paths was 67% too low, so all missed our mark. The highest step of one atom's removal didn't predict the measured activation energies of eight whole etches of Si and SiO₂, and missed our mark. Three of those, all by halogens or their atoms, had a stage for which no path to a stable product was found, and the other five were off by 0.8 eV on average (about 80%).", "In a random 44 steps with a whole barrier, a harder search from another seed moved that by a mean 0.04 eV (3%), and lowered no highest saddle by over 0.05 eV, but in two it found only a barrier 0.3 or 0.5 eV (5 or 48%) higher. Of eight with a partial or stray path, it lowered one by 1.05 eV (75% of those barriers' mean). Of 11 with no barrier, it gave a saddle in one. ", "Energies are electronic ones, extrapolated to no smearing, with no zero-point, thermal or entropy terms and no spin–orbit coupling. They hold for this slab and coverage, and the slab's size wasn't varied for this case.", "A surface that earlier steps prepared may not be in its lowest form. "], "doubts": ["Semilocal DFT spreads an unpaired electron too widely, which usually lowers a radical's barriers, and can remove them.", "The full, ordered layer is an idealised ending.", "In the surface before the step F74 lies 1.7 Å under Si46, where it may not get directly from the gas."], "reacting_bonds": {"mechanism_searched": "The radical binds to the reacting Si atom, and the bond parts. An attack on the bond's other atom is another step.", "site_and_mechanism": "directly", "bonds_to_form": ["Si46–H75"], "bonds_to_break": ["Si46–Si37"]}, "outcome": "No barrier was found along this path. DFT followed it to the reacted state. It starts 0.05 eV below the reactants apart, with the gas's nearest atom 2.7 Å from one of the surface's. The etchant was led in along one line, and was let go 1.7 Å from the atom at which it was aimed. From any point to a later one the energy rose by no more than 0.01 eV. A free etchant may well be drawn to another atom first.", "values": [{"quantity": "barrier from the path's start to its end", "definition": "No saddle was found, in r²SCAN+rVV10. The other methods didn't test that.", "eV": {"r²SCAN+rVV10": 0.0}}, {"quantity": "reaction energy", "definition": "The energy of the path's end less that of the reactants apart. It's negative where the step releases energy. The product is the minimum in which this path ends, and may not be the lowest.", "eV": {"r²SCAN+rVV10": -1.56, "CCSD(T) on a cluster": -1.51, "HSE06-D3(BJ)": -1.47, "rev-vdW-DF2": -1.61, "RPBE": -1.47, "ωB97M-V on a cluster": -1.5}, "agreement": "The slab's 3 methods with dispersion agree on the sign, and span 0.14 eV, or 9% of r²SCAN+rVV10's value. RPBE, without dispersion, has the same sign as r²SCAN+rVV10.", "zero_point_term_to_add_eV": {"r²SCAN+rVV10": 0.21}}], "notes": ["A separate search over sites and conformers found no product of this equation alone that lies more than 0.05 eV below this path's."], "states": {"about": "All of these are r²SCAN+rVV10's, unless a key names another method. An atom's number is its place in the cell, and a bonded neighbour is any atom within about 1.3 times the sum of the covalent radii, which at a saddle can be a mere contact. Energies count from the surface before the step, with any arriving gas far away. Stiff vibrations are the harmonic ones above 1300 cm⁻¹, of the atoms around the reacting bonds alone. Bader's charges are left out where their basins were doubtful, and on a slab with covalent bonds between like atoms, where their signs can mislead. Löwdin's are on another scale, and are too positive by the electrons that their orbitals miss, as their mean shows. Atoms' moments are Hirshfeld's. A slab's gap and edges are those of the whole thin slab at its k-points, surface states and underside included, so they aren't the material's own. Those points omit Γ, so they can overstate even the slab's gap, and serve only to compare states. The dipole is the whole cell's, and is positive where its positive end is on top.", "in_order": [{"state": "the surface before the step", "is": "a minimum", "lengths_Å": {"Si46–Si37": 2.36}, "bonded_neighbours_Å": {"Si37": "Si49 2.33, Si50 2.34, Si46 2.36, Si31 2.40", "Si46": "F64 1.60, F73 1.60, F74 2.25, Si37 2.36, Si45 2.36"}, "loewdin_charges_e": {"Si37": -0.13, "Si46": 1.27, "mean of all atoms": 0.05}, "gap_eV": {"r²SCAN+rVV10": 1.25, "HSE06-D3(BJ)": 1.7}, "band_edges_from_the_vacuum_eV": {"r²SCAN+rVV10": {"highest_filled": -6.83, "lowest_empty": -5.57}, "HSE06-D3(BJ)": {"highest_filled": -7.22, "lowest_empty": -5.52}}, "dipole_e_Å": -1.23}, {"state": "the arriving gas", "is": "an atom of H", "bonded_neighbours_Å": {"H75": "none"}, "loewdin_charges_e": {"H75": 0.0, "mean of all atoms": 0.0}, "moments_muB": {"molecule": 1.0, "H75": 1.0}}, {"state": "the path's start", "is": "no minimum, but the outer end of the line along which the etchant was led", "energy_eV": -0.05, "lengths_Å": {"Si46–H75": 3.49, "Si46–Si37": 2.36}}, {"state": "the path's end", "is": "a minimum", "energy_eV": -1.56, "lengths_Å": {"Si46–H75": 1.47, "Si46–Si37": 3.69}, "stiff_vibrations_per_cm": [2241], "bonded_neighbours_Å": {"Si37": "Si49 2.31, Si31 2.31, Si50 2.31", "Si46": "H75 1.47, F64 1.58, F73 1.59, Si45 2.38", "H75": "Si46 1.47"}, "loewdin_charges_e": {"Si37": -0.04, "Si46": 1.38, "H75": -0.11, "mean of all atoms": 0.05}, "moments_muB": {"cell": 1.0, "Si37": 0.49}, "gap_eV": {"r²SCAN+rVV10": 0.86, "HSE06-D3(BJ)": 1.2}, "dipole_e_Å": -1.18}]}, "structures": {"about": "Positions in Å of the reacting groups and the atoms that hold them, with the vacuum along +z. The minima and saddles are r²SCAN+rVV10's. The slab is periodic in its plane, so two bonded atoms may be printed a cell apart.", "the path's start": "Si31 5.75 5.52 11.51; Si37 5.93 5.48 13.90; Si45 3.99 2.11 13.90; Si46 4.50 4.06 15.13; Si49 7.90 4.39 14.55; Si50 5.86 7.72 14.58; F64 5.40 3.54 16.34; F73 3.28 4.76 15.89; F74 3.23 4.79 13.43; H75 5.47 5.67 18.06", "the path's end": "Si31 5.77 5.55 11.39; Si37 5.94 5.53 13.69; Si45 3.92 2.11 14.01; Si46 3.89 3.47 15.95; Si49 7.75 4.35 14.50; Si50 5.77 7.68 14.53; F64 4.16 2.43 17.11; F73 2.42 4.03 16.23; F74 3.30 4.95 13.97; H75 4.85 4.58 16.11"}, "run_times": ["search for the lowest product with the learned potential PET-MAD and D3(BJ), 3 runs (74 to 75 atoms): 174 to 275 s each on 16 vCPUs (AMD EPYC).", "r²SCAN+rVV10 relaxation, with the learned potential PET-MAD choosing the steps, 11 runs (72 to 75 atoms): 29 to 697 s each on 16 vCPUs (AMD EPYC, Intel Xeon).", "r²SCAN+rVV10 single point, with a search for lower electronic states, 13 runs (72 to 75 atoms): 42 to 584 s each on 16 vCPUs (AMD EPYC, Intel Xeon).", "r²SCAN+rVV10 relaxation of a molecule in the DFT code, with the learned potential PET-MAD choosing the steps, 2 runs (1 to 2 atoms): 16 to 28 s each on 8 vCPUs (AMD EPYC).", "r²SCAN+rVV10 single point of a molecule in the DFT code, with a search for lower electronic states, 2 runs (1 to 2 atoms): 18 to 33 s each on 8 vCPUs (AMD EPYC).", "relaxations with the learned potential PET-MAD and D3(BJ) (74 atoms): 139 s on 8 vCPUs (AMD EPYC).", "search for the step's paths with the learned potential PET-MAD and D3(BJ), 2 runs (75 atoms): 424 to 3,242 s each on 16 vCPUs (AMD EPYC, Intel Xeon).", "starts for a second search with the learned potential PET-MAD and D3(BJ), 2 runs (75 atoms): 253 to 323 s each on 8 vCPUs (AMD EPYC).", "searches for saddles and their ends with a learned potential, and not DFT, 2 runs (75 atoms): 81 to 107 s each on one shared H100.", "rev-vdW-DF2 single point of a molecule in the DFT code, with a search for lower electronic states (1 atoms): 14 s on 8 vCPUs (AMD EPYC).", "RPBE single point of a molecule in the DFT code, with a search for lower electronic states (1 atoms): 9 s on 8 vCPUs (AMD EPYC).", "HSE06-D3(BJ) single point of a molecule in the DFT code, with a search for lower electronic states (1 atoms): 10 s on 8 vCPUs (AMD EPYC).", "rev-vdW-DF2 single point, with a search for lower electronic states, 5 runs (74 to 75 atoms): 36 to 153 s each on 16 vCPUs (AMD EPYC, Intel Xeon).", "RPBE single point, with a search for lower electronic states, 5 runs (74 to 75 atoms): 26 to 177 s each on 16 vCPUs (AMD EPYC, Intel Xeon).", "HSE06-D3(BJ) single point, with a search for lower electronic states, 4 runs (74 to 75 atoms): 15 to 22 s each on one H200.", "r²SCAN+rVV10 force constants by finite differences in the DFT code, 6 runs (74 to 75 atoms): 226 to 1,262 s each on 16 vCPUs (AMD EPYC).", "r²SCAN+rVV10 force constants by finite differences in the DFT code (1 atoms): 32 s on 8 vCPUs (AMD EPYC).", "single points on a second search's paths with the learned potential PET-MAD and D3(BJ) (75 atoms): 25 s on 4 vCPUs (AMD EPYC).", "r²SCAN+rVV10 search for saddles and their ends in the DFT code, with the learned potential PET-MAD choosing the steps (75 atoms): 1,467 s on 16 vCPUs (AMD EPYC).", "ωB97M-V single point, with a search for lower electronic states (75 atoms): 38 s on one H200.", "search for open lines to the bond with the learned potential PET-MAD and D3(BJ) (75 atoms): 176 s on 16 vCPUs (Intel Xeon).", "r²SCAN+rVV10 search for a direct attack in the DFT code, with the learned potential PET-MAD choosing the steps, 5 runs (75 atoms): 1,337 to 4,337 s each on 16 vCPUs (Intel Xeon).", "first guesses at the step's saddles with the learned potential PET-MAD and D3(BJ) (75 atoms): 158 s on 16 vCPUs (Intel Xeon).", "relaxations with a learned potential, and not DFT (75 atoms): 24 s on one shared H100.", "checks of the proposed structures with the learned potential PET-MAD and D3(BJ) (75 atoms): 26 s on 8 vCPUs (AMD EPYC).", "search for an intact product with the learned potential PET-MAD and D3(BJ) (75 atoms): 363 s on 16 vCPUs (AMD EPYC).", "HSE06-D3(BJ) single point, with a search for lower electronic states (75 atoms): 712 s on 16 vCPUs (Intel Xeon).", "single points of a molecule or a capped cluster in HSE06-D3(BJ), ωB97M-V, r²SCAN+rVV10, in a triple-zeta basis, in the DFT code, 3 runs (1 to 26 atoms): 4 to 144 s each on 8 vCPUs (AMD EPYC, Intel Xeon).", "CCSD(T) of a molecule or a capped cluster in a triple-zeta basis, with MP2 in a quadruple-zeta one, in the DFT code, 2 runs (25 to 26 atoms): 153 to 502 s each on 32 vCPUs (Intel Xeon).", "CCSD(T) of a molecule or a capped cluster in a triple-zeta basis, with MP2 in a quadruple-zeta one, in the DFT code (1 atoms): 3 s on 8 vCPUs (AMD EPYC)."]}